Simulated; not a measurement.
{"formula": "Eu2PdSi3", "space_group": "P6/mmm", "property": "orbital make-up of the electronic states", "method": {"name": "r²SCAN, with Löwdin's projections of the states", "program": "our DFT code", "known_error": "In our tests on 61 crystals, our DFT code and VASP agreed within 0.05 eV on a centre and 1 point on a share nine times in ten, but another choice of orbitals often changes a share by 10 to 60% of itself, and typically moves a centre by 0.1 eV, or by 0.3 for an early metal's d and 0.7 for a metal's p."}, "notes": ["Our DFT code projects the states on free atoms' orbitals, made orthogonal by Löwdin's method, and our own script averages over energy, so counts and shares are approximate.", "A shell's centre is the mean energy of the middle 80% of its filled states, over all its element's atoms, and its marks are the means around their 10% and 90% points. Its count includes its share of the bonds, so a formally empty shell has one too.", "Energies are from the Fermi level, and states are counted down to −12 eV, or −17 for Eu 5d and Si 3p. A shell may have gaps between its marks, so its centre is a mean and needn't be a level. Weight in a distant band can pull a mark far out, and the centre too.", "Densities of states are of both spins, and are converged to about 5%, except beside narrow peaks and in dips. Those at the Fermi level are averaged over about 0.1 eV, so beside a steep edge they take in its tail.", "The rest of the states lies in shells that aren't named, such as most elements' outer s, or in no orbital, as between the atoms. Most metals' empty p shells aren't projected on, so their neighbours' counts and shares take in part of that weight.", "The d shell of Eu is wide enough to take in part of the neighbours' states, so its weight in the filled states and at the Fermi level can be too high.", "These states are calculated without spin–orbit coupling, which would split Eu 4f.", "The remaining notes are on the crystal's structure and ground state.", "r²SCAN puts Eu's filled 4f levels too high, which narrows the gap of a compound of divalent Eu or closes it, and its volume can be 5% too small.", "r²SCAN can choose the wrong magnetic order in a metal."], "caution": "The crystal's structure or ground state is in some doubt; see the notes after the results.", "structure": {"cell": {"a": 8.283, "c": 4.321}, "sites": [["Eu", "1a", 0, 0, 0], ["Eu", "3f", 0.5, 0, 0], ["Pd", "2d", "1/3", "2/3", 0.5], ["Si", "6m", 0.1647, 0.3294, 0.5]], "relaxed_in": "r²SCAN", "starting_structure": "a measured one from the Crystallography Open Database"}, "values": {"filled_shells": {"Eu 5d": {"electrons_per_atom": 1.7, "centre_eV": -2.96, "lower_mark_eV": -8.6, "upper_mark_eV": -0.5}, "Eu 4f": {"electrons_per_atom": 6.8, "centre_eV": -0.29, "lower_mark_eV": -0.5, "upper_mark_eV": -0.2}, "Pd 4d": {"electrons_per_atom": 9.3, "centre_eV": -3.49, "lower_mark_eV": -4.7, "upper_mark_eV": -1.9}, "Si 3p": {"electrons_per_atom": 2.8, "centre_eV": -2.95, "lower_mark_eV": -6.6, "upper_mark_eV": -0.8}}, "states_at_the_fermi_level_per_eV_per_atom": 0.75, "mean_states_per_eV_per_atom_in_ranges_from_the_fermi_level": {"−1.5 to 0 eV": 1.96, "−0.3 to 0 eV": 4.18, "0 to 0.3 eV": 0.45, "0 to 1.5 eV": 0.36}, "shares_at_the_fermi_level_percent": {"Eu 4f": 65, "Si 3p": 15, "Eu 5d": 13, "Pd 4d": 3, "the rest": 3}, "states_at_the_fermi_level_per_eV_per_atom_of_its_element": {"Eu 5d": 0.3, "Eu 4f": 1.46, "Pd 4d": 0.15, "Si 3p": 0.23}}, "ground_state": {"method": "r²SCAN", "program": "our DFT code", "energy_above_hull_meV_per_atom": 0, "magnetic_order": "ferrimagnetic"}, "notes_on_the_results": {"notes": ["Within 1.5 eV of the Fermi level the density of states, per eV and atom and averaged over about 0.1 eV, is highest (7.84) at −0.30 eV. It stays above half of that from −0.42 to −0.12 eV. Within 1.5 eV of the Fermi level it is lowest (0.27) at +1.30 eV.", "The remaining notes are on the crystal's structure and ground state.", "Learned potentials relaxed some other structures of this formula and put them higher, and DFT didn't calculate them, so one may still be lower."]}, "run_times": {"this_property": ["Our DFT code, r²SCAN single point with density of states (12 atoms, 200 k-points, 1,215-point k-mesh for the density of states, spin-polarised): 36 s on 16 vCPUs (AMD EPYC)."]}}